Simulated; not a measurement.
{"formula": "Bi3In4S10", "space_group": "P-1", "property": "point defect", "of": {"defect": "As on S's site", "site": ["S", "2i", 0.3686, 0.5193, 0.8976]}, "method": {"name": "HSE06 supercell at one k-point, with the atoms held where r²SCAN left them after a search in PBEsol, and corrected for its size", "program": "VASP 6.6.1, with our DFT code for the band gap and the permittivities, and pydefect 0.10.1 for the correction"}, "notes": ["Charges from +3 to −1 were calculated, in a supercell of 136 atoms whose images lie 14.0 Å apart. There, at one mean-value k-point, away from Γ, VASP relaxed 17 defect structures with PBEsol, and then, with r²SCAN, the best at each charge that the defect held. A relaxation stops, often at its first step in the second functional, once it is predicted to gain under 4 meV more in the first or 8 meV in the second, and that gain is counted. One that runs out of steps may have up to 50 meV left. The size correction (after Kumagai and Oba) uses a static permittivity of 32 to 62 by axis. Of three sites it is on the one that is lowest at a charge of −1, by 0.19 and 0.28 eV in PBEsol. Its other charges were started only there, and on another site its levels may differ. Of the 40 sites that S has, only three were calculated.", "Only the nearest neighbours are listed, so longer bonds may be left out.", "The remaining notes are on the crystal's structure and ground state.", "Without spin–orbit coupling, the gap in r²SCAN of a compound of Pb, Bi or Po can be far wider than the real one, as it is in PbTe and Bi₂Te₃.", "With spin–orbit coupling a gap in r²SCAN is usually too narrow, so it needn't be nearer the real one than the gap without."], "caution": "The crystal's structure or ground state is in some doubt; see the notes after the results.", "values": {"host_band_gap_eV": 1.58, "stable_charges": [3, -1], "transition_levels": [{"charges": "+3/-1", "above_valence_band_eV": 0.53, "below_conduction_band_eV": 1.05}]}, "structure": {"cell": {"a": 7.705, "b": 11.677, "c": 17.923, "alpha": 82.18, "beta": 89.96, "gamma": 89.96}, "sites": [["Bi", "2i", 0.0764, 0.247, 0.1163], ["Bi", "2i", 0.1242, 0.4443, 0.8117], ["Bi", "2i", 0.1271, 0.3099, 0.3659], ["Bi", "2i", 0.3276, 0.751, 0.8837], ["Bi", "2i", 0.3748, 0.5397, 0.1894], ["Bi", "2i", 0.3763, 0.6893, 0.6342], ["In", "2i", 0.1254, 0.0892, 0.7618], ["In", "2i", 0.125, 0.4026, 0.5798], ["In", "2i", 0.1248, 0.957, 0.4153], ["In", "2i", 0.1286, 0.8754, 0.0598], ["In", "2i", 0.3745, 0.0435, 0.5842], ["In", "2i", 0.375, 0.5993, 0.4199], ["In", "2i", 0.3759, 0.9161, 0.2372], ["In", "2i", 0.3786, 0.1277, 0.9457], ["S", "2i", 0.1198, 0.2622, 0.9715], ["S", "2i", 0.1198, 0.4789, 0.1022], ["S", "2i", 0.1225, 0.0453, 0.2725], ["S", "2i", 0.1244, 0.6678, 0.7405], ["S", "2i", 0.1252, 0.1859, 0.6188], ["S", "2i", 0.125, 0.6173, 0.5235], ["S", "2i", 0.1253, 0.8974, 0.5603], ["S", "2i", 0.1249, 0.9797, 0.9133], ["S", "2i", 0.1261, 0.7807, 0.1971], ["S", "2i", 0.1268, 0.543, 0.3305], ["S", "2i", 0.3686, 0.5193, 0.8976], ["S", "2i", 0.3702, 0.7327, 0.0278], ["S", "2i", 0.3723, 0.9556, 0.7275], ["S", "2i", 0.3753, 0.1028, 0.4391], ["S", "2i", 0.3747, 0.2196, 0.8069], ["S", "2i", 0.3753, 0.3836, 0.4767], ["S", "2i", 0.3765, 0.0178, 0.0863], ["S", "2i", 0.3756, 0.3215, 0.257], ["S", "2i", 0.3763, 0.4563, 0.67], ["S", "2i", 0.3756, 0.8163, 0.3804]], "relaxed_in": "r²SCAN", "starting_structure": "a calculated one from the Materials Project"}, "ground_state": {"method": "r²SCAN", "program": "our DFT code", "energy_above_hull_meV_per_atom": 9, "magnetic_order": "none"}, "notes_on_the_results": {"notes": ["VASP then ran HSE06 on six of the defect's structures and on the perfect cell, with the atoms held. Those are the states that were stable in r²SCAN or might become so, and the hybrid hasn't tested any other charge. The valence-band top is the perfect cell's highest level, moved by r²SCAN's step from its k-point to the true top, and the gap of 1.6 eV is HSE06's by our DFT code. These values leave out spin–orbit coupling, which narrows the ground state's gap by 0.28 eV.", "As the Fermi level rises through the gap, the defect's charge goes from +3 to −1. (+3/−1) lies 0.53 eV above the valence-band top and 1.05 eV below the conduction-band bottom. It takes more than one electron at once (negative U), and there the charge +2 lies 0.66 eV higher, +1 lies 0.34 eV higher and 0 lies 0.35 eV higher.", "Counting from the valence-band top, the study from r²SCAN's energies, in the same gap, has (+3/−1) at 0.51 eV.", "At a charge of −1, it has 3 Bi at 2.73 Å, where S had 3 Bi at 2.66 to 2.70 Å, and lies 0.3 Å off the site. At a charge of +3, it has 1 S at 2.33 Å and 2 Bi at 2.73 to 2.81 Å, where S had 3 Bi at 2.66 to 2.70 Å (of which 1 Bi is now 3.11 Å away), and lies 0.4 Å off the site, and one S atom has moved 1.2 Å towards the defect's site.", "The remaining notes are on the crystal's structure and ground state.", "The crystal's relaxation began in space group P1 with 68 atoms in the primitive cell, and ended within 0.03 Å of the higher symmetry of space group P-1.", "The ground state's band edges weren't searched for again with spin–orbit coupling, so its gap with that may be too wide."], "on_the_method": {"known_error": "Only two deep acceptors' levels were checked, which were 0.06 and 0.13 eV deeper than measured."}}, "run_times": {"this_property": ["Our DFT code, r²SCAN single point, 2 runs (68 atoms): 26 s (8 k-points) and 80 s (30 k-points) on 16 vCPUs (Intel Xeon).", "Our DFT code, HSE06 single point with band energies (68 atoms, 4 k-points, bands at 3 k-points): 3.8 h on 32 vCPUs (Intel Xeon).", "Our DFT code, r²SCAN single point with band energies (68 atoms, 18 k-points, bands at 4 k-points): 94 s on 16 vCPUs (Intel Xeon).", "Our DFT code, r²SCAN DFPT Γ-point phonons, permittivity and Born charges with their ground state (68 atoms, 12 k-points, further k-points of its own for the field's response): 79 min on 16 vCPUs (Intel Xeon).", "pydefect, finite-size charge corrections, 47 runs: 2 to 9 s each on 4 vCPUs, summing to 2.8 min.", "Its runs, timed or not, include those on the perfect crystal, and the semilocal search for the defect's structures."]}}